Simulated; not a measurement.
{"formula": "NaBiPd2F8", "space_group": "I422", "property": "spin–orbit splittings at the band edges", "method": {"name": "r²SCAN with spin–orbit coupling", "program": "dft", "known_error": "In our tests on 11 semiconductors with no atom heavier than tellurium, r²SCAN's split-off energies were typically 5% under the measured ones (in Carrier and Wei, arXiv:cond-mat/0403409), while its gaps are usually too narrow, and its spin splittings have had only one test against measurement (Sakano et al., arXiv:1205.3005)."}, "notes": ["The bands, and so the gap, were made self-consistent with spin–orbit coupling, with no atom moved.", "Coordinates of k are in the reciprocal axes of the conventional cell.", "The remaining notes are on the crystal's structure and ground state.", "Without spin–orbit coupling, the gap in r²SCAN of a compound of Pb, Bi or Po can be far wider than the real one, as it is in PbTe and Bi₂Te₃.", "With spin–orbit coupling a gap in r²SCAN is usually too narrow, so it needn't be nearer the real one than the gap without."], "caution": "Some of these results are doubtful; see the notes after them.", "values": {"r²SCAN_gap_without_the_coupling_eV": 1.32, "r²SCAN_gap_with_the_coupling_eV": 1.14, "valence_top_at": "zone-boundary point k = (0.5, 0.5, 0)", "conduction_bottom_at": "near k = (0.04, 0.02, 0.02)", "valence_spin_splitting_meV": 0, "valence_spin_splitting_coefficient_α_eV_Å": "under 0.05", "conduction_spin_splitting_meV": 22, "conduction_spin_splitting_coefficient_α_eV_Å": 0.21}, "structure": {"cell": {"a": 5.578, "c": 10.611}, "sites": [["Na", "2a", 0, 0, 0], ["Bi", "2b", 0, 0, 0.5], ["Pd", "4d", 0, 0.5, 0.25], ["F", "16k", 0.1718, 0.3196, 0.6158]], "relaxed_in": "r²SCAN", "starting_structure": "a calculated one, made by putting other elements into a structure from the Materials Project or the Crystallography Open Database and relaxing it with the learned potential PET-OMat"}, "ground_state": {"method": "r²SCAN", "program": "dft", "energy_above_hull_meV_per_atom": 16, "magnetic_order": "none"}, "notes_on_the_results": {"notes": ["r²SCAN's gap with the coupling, 1.14 eV, is well under HSE06's with spin–orbit coupling, 2.95, which can make the spin splittings many times too large.", "Without the coupling, neither edge is a threefold level that lies clear of the other bands, so no split-off energy is given.", "Spins at the valence edge: the band's two branches lie within 1 meV of each other. Near the zone-boundary point k = (0.5, 0.5, 0) they have no splitting that is linear in k, or one with a coefficient under 0.05 eV Å. The fit gives about 0.033, which is too small to be resolved here.", "Spins at the conduction edge: the band's two branches lie 22 meV apart. The edge lies 0.054 Å⁻¹ from Γ, where time reversal makes them meet, and 5.0 meV lower than the band there. Near Γ they part by 2αk, with a linear coefficient α of 0.21 eV Å across [0 0 1] and 0.09 along it. The spins keep mostly to one axis, along [0 0 1]. Their component along it makes up 99% of their squared length, with each direction of k weighted by its splitting squared. But the spin–orbit field that splits the branches keeps less to one axis than the spins do, since they follow it more fully along some axes than along others. The field's share, which is the largest α² over the sum of α² along α's three principal axes, is 46%, and counts as the overall share. Rashba's pattern makes up 0% of the spins' squared length, with the same weights."]}, "run_times": {"this_property": ["r²SCAN+SOC single point with band energies (12 atoms, 75 k-points, with a search for the band edges over many further k-points): 24 s on 16 vCPUs (Intel Xeon)."]}}